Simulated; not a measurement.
{"formula": "Li2O", "space_group": "Fm-3m", "property": "core-level shift in X-ray photoemission", "of": {"line": "O 1s", "reference": "IrO₂, in space group 136"}, "method": {"name": "r²SCAN without spin–orbit coupling, with a core electron taken out of one atom in a supercell of 81 atoms, and the valence electrons relaxed (ΔSCF). Our own script subtracts the reference crystal's result", "program": "VASP 6.6.1, with our DFT code and pydefect 0.10.1 for a charged supercell's images", "known_error": "In our tests on 16 lines of oxides with a gap, 11 shifts were 0.4 to 1.5 eV above the measured ones, by 1.1 on average, and the others, which were Ti's and those of the narrow-gap Bi₂O₂Se, were up to 0.8 below them."}, "notes": ["The hole leaves the supercell charged. The screening part includes a correction of +0.88 eV for its periodic images, with the electrons' permittivity of 2.7 that our DFT code gives in r²SCAN.", "Counted from the valence band's top, as the known error's measurements of such crystals are too, a shift tells as much of that top as of the atom's charge. Counted from the Fermi level, as most spectra are, the line would lie higher by up to that top's real distance from the conduction band. The top is r²SCAN's, whose error differs between kinds of state, so a small shift between two crystals with unlike tops may be the functional's.", "A positive shift is a higher binding energy than the reference's. The initial-state part is from the level's depth in the ground state, and the screening part is positive where the hole is screened less well than in the reference. Satellites, vibrations and surfaces are left out.", "The level's depth is from the crystal's own cell, and the screening part from two runs of the supercell with the same settings, with the hole and without. There the hole's atom is a species of its own, and the others may have softer PAW files.", "The reference was calculated at its measured structure.", "The remaining notes are on the crystal's structure and ground state.", "The gap in r²SCAN is typically 20 to 30% too narrow, by our tests."], "values": {"binding_energy_from_the_valence_band_top_eV": 528.03, "binding_energy_shift_eV": -1.97, "initial_state_part_eV": -4.48, "screening_part_eV": 2.51, "counted_from": "the valence band's top", "reference_counted_from": "the Fermi level"}, "structure": {"cell": {"a": 4.573}, "sites": [["Li", "8c", 0.25, 0.25, 0.25], ["O", "4a", 0, 0, 0]], "relaxed_in": "r²SCAN", "starting_structure": "a measured one from the Crystallography Open Database"}, "ground_state": {"method": "r²SCAN", "program": "our DFT code", "energy_above_hull_meV_per_atom": 0, "magnetic_order": "none"}, "run_times": {"this_property": ["Our DFT code, r²SCAN DFPT permittivity and Born charges with their ground state (3 atoms, 7×7×7 k-mesh, 7×7×7 k-mesh for the density and further k-points of its own for the field's response): 10 s on 4 vCPUs (Intel Xeon).", "pydefect, image-charge correction: 1 s on 4 vCPUs (Intel Xeon).", "Its runs, timed or not, include those on its reference."]}}